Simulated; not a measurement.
{"material": "amorphous SiO₂/largely crystalline HfO₂ with an oxide layer of 75% Pa and 25% V", "family": "dipole layers between amorphous silica and largely crystalline hafnia", "design": {"dopant": "V", "codopant": "Pa", "share": 75}, "added_cations_1e14_per_cm2": {"Pa": 5.44, "V": 1.81}, "method": "Learned potentials made this structure. NEP89 quenched the two films, and PET-MAD relaxed them, and then, with every mass set to 25 u, melted the middle of the stack at 5000 K, held it at 3200 K for 4.5 ps, cooled it to 1400 K in 9 ps and then to 100 K, and relaxed it. r²SCAN at 500 eV (PAW, Γ point, dipole correction) then relaxed it for up to 12 steps, towards 0.12 eV/Å. Atoms tagged 0 stayed where the potentials put them, and those tagged 2 moved as one body. The undoped stacks' and crystalline oxides' values were calculated beforehand in the DFT code, with the same PAW files. A threshold shift is the vacuum step of a blank, which is the same stack with a layer of HfO₂, less this stack's.", "check_against_measurements": "This method missed its check: for six elements, differences between mean shifts were 0.32 V off, where 0.25 was allowed and predicting no change gives 0.44. That supports a large change's direction, and not its size. The other quantities are unchecked. No measured shift was compared for Pa. No measured shift was compared for V.", "limits": "There is no silicon channel, gate metal or fixed charge, and the layer was put at the interface by hand. The potentials have no explicit long-range electrostatics. PET-MAD's energies favour large dipoles more than r²SCAN's do, so it probably exaggerates differences between layers. The slab's free faces can set its gap. The melt's height is fixed by an assumed volume for each oxide, which the added thickness mostly repeats.", "note": "This is one small glass. Its step scatters from glass to glass by 0.6 to 1.2 V, depending on the layer, so only the mean of many is a prediction. A state's shares are as the DFT code divides it among the atoms, and another division would give other shares.", "zero_of_the_shifts": "The blank only adds HfO₂ to HfO₂, which should shift nothing, yet its vacuum step lies 0.26 ± 0.05 V from that of the stack with no layer, for an unknown cause. So the zero of these shifts is unsure by about that much, and those from the blank were mostly more negative than the measured ones.", "threshold_shift_of_all_cells_V": {"mean": -0.267, "standard_error": 0.06, "cells": 127, "mean_from_the_stack_with_no_layer": -0.001}, "r2SCAN": {"vacuum_step_hafnia_less_silica_eV": -0.975, "slab_gap_eV": 2.811, "highest_filled_state_shares": {"Si": 0.0, "O": 0.96, "Hf": 0.04, "Pa": 0.0, "V": 0.0}, "lowest_empty_state_shares": {"Si": 0.0, "O": 0.2, "Hf": 0.03, "Pa": 0.37, "V": 0.39}, "threshold_shift_V": -0.418, "largest_force_left_eV_per_angstrom": 0.089, "dopants": {"Pa": {"effective_coordination_number": 5.14, "oxygen_bond_angstrom": 2.174, "share_of_its_oxygens_on_Si": 0.29, "share_of_its_oxygens_on_Hf": 0.57}, "V": {"effective_coordination_number": 3.83, "oxygen_bond_angstrom": 1.703, "share_of_its_oxygens_on_Si": 0.0, "share_of_its_oxygens_on_Hf": 0.62}}, "Si_O_Si_bridges": 44, "oxygens_on_one_Si": 8, "O_O_bonds": 0}, "structure_from_the_learned_potentials": {"cell_angstrom": [10.5, 10.5, 30.0], "elements": "Si O O O O O O O O O Si Si O Si O O O O O Si O O Si Si Si O O Si O O O O O Si Si Si Si O O O Si O Si O O Si O Si O O O O O O O Si Si O O Si O Si Si O O Si O O O O O Si Hf Hf O Hf Hf O O O Hf O Hf O O O O O O O O O O O Hf Hf O O O O O O O O O O O Hf O O O Hf O Hf Hf O Hf O O Hf O Hf Hf O O Hf O O Hf O O Hf Hf O Hf O O O Hf O Hf O O Hf O O O O Pa V O O Pa O O O V O Pa O O Pa O Pa O O O O O O O Pa", "tags": "0100100000001111101000011001101000111101010101101010101100100110000111101112121222122222222111221122211212211212121112121222111221112121111212211111111111111111111111111111", "positions_angstrom": [[1.001, 0.464, 6.426], [0.505, 9.444, 10.355], [0.733, 9.462, 5.8], [10.414, 1.648, 6.085], [3.075, 8.015, 11.28], [9.079, 9.995, 8.764], [3.467, 5.588, 7.639], [7.79, 6.24, 5.438], [2.524, 7.428, 5.813], [0.857, 7.606, 7.751], [3.625, 1.691, 6.89], [9.263, 5.832, 6.021], [9.554, 2.728, 12.234], [4.547, 8.402, 10.804], [9.07, 0.157, 11.777], [6.491, 3.914, 11.848], [10.157, 7.222, 17.836], [1.061, 4.887, 7.988], [0.427, 1.558, 14.012], [0.24, 6.236, 8.381], [2.949, 3.075, 7.377], [9.174, 3.035, 8.118], [0.988, 7.881, 6.149], [7.609, 5.051, 11.438], [2.896, 4.223, 11.697], [4.939, 6.402, 5.49], [7.831, 2.153, 6.06], [0.266, 3.049, 13.296], [0.114, 6.331, 9.984], [4.55, 7.909, 7.57], [5.138, 2.057, 10.125], [6.599, 3.22, 8.118], [0.977, 0.293, 8.032], [2.572, 4.368, 8.251], [9.243, 1.662, 11.115], [0.028, 0.041, 9.263], [10.184, 6.458, 11.546], [7.395, 8.969, 10.576], [10.41, 6.859, 5.428], [7.561, 8.82, 13.339], [3.802, 6.824, 6.605], [7.979, 2.226, 10.26], [9.294, 2.764, 6.494], [7.82, 4.811, 9.834], [5.089, 1.95, 6.222], [7.159, 8.113, 11.954], [2.771, 4.275, 9.965], [7.906, 3.385, 9.095], [4.008, 3.089, 12.121], [3.947, 0.714, 8.123], [3.783, 7.151, 14.802], [9.305, 6.053, 7.645], [10.448, 1.453, 10.052], [6.349, 5.993, 7.6], [1.504, 3.651, 12.387], [5.459, 2.609, 11.625], [7.565, 9.588, 9.094], [6.233, 4.165, 5.663], [3.518, 5.504, 12.527], [6.339, 5.727, 5.993], [6.504, 0.295, 8.868], [5.002, 0.642, 9.353], [10.099, 9.366, 11.699], [2.498, 0.951, 5.978], [7.126, 8.416, 8.075], [6.422, 2.822, 6.531], [9.533, 4.225, 5.769], [9.149, 5.276, 11.946], [5.344, 7.337, 9.835], [1.455, 5.923, 16.253], [4.49, 9.916, 10.254], [5.906, 7.376, 8.305], [1.889, 2.957, 20.442], [4.388, 2.932, 17.015], [0.22, 4.242, 20.827], [8.846, 7.003, 24.143], [5.601, 8.39, 20.188], [1.842, 8.258, 22.558], [0.052, 9.512, 20.898], [1.845, 0.283, 22.753], [3.594, 9.67, 23.042], [5.344, 8.258, 22.56], [6.875, 5.326, 19.048], [0.098, 5.854, 24.566], [3.594, 3.047, 24.513], [8.845, 5.531, 22.757], [0.095, 8.293, 24.515], [5.343, 3.007, 22.557], [7.091, 3.046, 24.513], [7.094, 8.296, 24.518], [3.596, 0.606, 24.567], [8.738, 9.147, 16.056], [3.451, 4.261, 20.94], [0.532, 0.294, 16.621], [3.595, 4.418, 23.042], [0.095, 9.668, 23.045], [5.016, 9.033, 18.459], [7.142, 9.49, 20.888], [0.095, 3.045, 24.511], [7.094, 0.606, 24.572], [1.845, 3.008, 22.557], [5.39, 1.5, 18.353], [6.165, 7.271, 15.803], [3.595, 5.856, 24.569], [10.075, 4.349, 17.463], [8.844, 8.258, 22.56], [5.347, 0.282, 22.753], [8.872, 4.231, 15.897], [1.823, 6.818, 19.719], [5.344, 5.532, 22.754], [9.272, 6.374, 15.522], [7.094, 9.668, 23.047], [1.975, 4.217, 18.854], [1.846, 7.003, 24.14], [8.782, 3.269, 20.366], [5.822, 2.194, 15.898], [7.89, 7.358, 16.837], [8.844, 0.282, 22.758], [5.223, 6.398, 20.077], [5.345, 1.753, 24.14], [7.504, 5.339, 17.131], [8.844, 1.754, 24.142], [5.344, 7.003, 24.143], [7.093, 5.857, 24.567], [7.458, 1.576, 20.793], [4.538, 8.222, 16.708], [7.498, 3.125, 18.753], [0.095, 0.606, 24.567], [1.846, 1.755, 24.14], [0.919, 6.628, 12.547], [6.95, 4.726, 14.568], [1.844, 8.697, 20.385], [7.093, 4.419, 23.042], [10.144, 1.743, 20.174], [0.096, 4.419, 23.041], [3.865, 6.618, 17.617], [7.166, 7.383, 18.715], [3.741, 9.642, 13.672], [8.864, 0.094, 20.331], [1.847, 5.533, 22.75], [0.181, 5.465, 18.9], [3.591, 8.297, 24.512], [8.844, 3.007, 22.558], [3.512, 5.615, 19.255], [8.33, 0.014, 18.454], [0.884, 8.333, 15.19], [6.971, 6.471, 11.908], [4.169, 4.339, 15.625], [5.49, 2.376, 20.3], [0.304, 7.019, 16.161], [8.755, 2.226, 16.257], [9.33, 7.896, 11.676], [2.404, 8.021, 13.32], [3.492, 1.723, 20.367], [3.702, 9.177, 20.895], [5.961, 1.355, 12.5], [2.08, 0.158, 17.29], [7.745, 0.65, 14.546], [7.203, 1.088, 17.058], [1.882, 10.017, 18.864], [4.951, 4.14, 18.6], [5.876, 10.282, 13.915], [2.969, 9.534, 16.413], [9.792, 10.461, 14.856], [10.188, 4.022, 14.415], [0.525, 9.455, 12.993], [6.892, 4.216, 20.928], [2.812, 1.736, 17.206], [5.502, 8.426, 12.15], [8.82, 5.302, 19.666], [5.778, 9.909, 15.96], [5.196, 5.563, 14.332]]}, "structure_after_r2SCAN": {"cell_angstrom": [10.5, 10.5, 30.0], "elements": "Si O O O O O O O O O Si Si O Si O O O O O Si O O Si Si Si O O Si O O O O O Si Si Si Si O O O Si O Si O O Si O Si O O O O O O O Si Si O O Si O Si Si O O Si O O O O O Si Hf Hf O Hf Hf O O O Hf O Hf O O O O O O O O O O O Hf Hf O O O O O O O O O O O Hf O O O Hf O Hf Hf O Hf O O Hf O Hf Hf O O Hf O O Hf O O Hf Hf O Hf O O O Hf O Hf O O Hf O O O O Pa V O O Pa O O O V O Pa O O Pa O Pa O O O O O O O Pa", "tags": "0100100000001111101000011001101000111101010101101010101100100110000111101112121222122222222111221122211212211212121112121222111221112121111212211111111111111111111111111111", "positions_angstrom": [[1.001, 0.464, 6.426], [0.524, 9.419, 10.304], [0.733, 9.462, 5.8], [10.414, 1.648, 6.085], [3.087, 8.03, 11.296], [9.079, 9.995, 8.764], [3.467, 5.588, 7.639], [7.79, 6.24, 5.438], [2.524, 7.428, 5.813], [0.857, 7.606, 7.751], [3.625, 1.691, 6.89], [9.263, 5.832, 6.021], [9.58, 2.72, 12.213], [4.557, 8.404, 10.802], [9.115, 0.137, 11.762], [6.492, 3.919, 11.825], [10.165, 7.132, 17.735], [1.061, 4.887, 7.988], [0.497, 1.504, 13.929], [0.24, 6.236, 8.381], [2.949, 3.075, 7.377], [9.174, 3.035, 8.118], [0.988, 7.881, 6.149], [7.624, 5.041, 11.426], [2.924, 4.218, 11.648], [4.939, 6.402, 5.49], [7.831, 2.153, 6.06], [0.333, 2.999, 13.243], [0.116, 6.311, 9.982], [4.55, 7.909, 7.57], [5.137, 2.054, 10.12], [6.599, 3.22, 8.118], [0.977, 0.293, 8.032], [2.572, 4.368, 8.251], [9.258, 1.652, 11.1], [0.027, 0.039, 9.251], [10.194, 6.437, 11.542], [7.406, 8.97, 10.569], [10.41, 6.859, 5.428], [7.607, 8.802, 13.31], [3.802, 6.824, 6.605], [7.985, 2.224, 10.263], [9.294, 2.764, 6.494], [7.833, 4.816, 9.826], [5.089, 1.95, 6.222], [7.191, 8.098, 11.933], [2.796, 4.263, 9.938], [7.906, 3.385, 9.095], [4.036, 3.099, 12.119], [3.947, 0.714, 8.123], [3.868, 7.1, 14.683], [9.305, 6.053, 7.645], [10.462, 1.449, 10.041], [6.349, 5.993, 7.6], [1.538, 3.617, 12.311], [5.475, 2.6, 11.613], [7.565, 9.588, 9.094], [6.233, 4.165, 5.663], [3.542, 5.515, 12.445], [6.339, 5.727, 5.993], [6.504, 0.295, 8.868], [5.003, 0.641, 9.346], [10.129, 9.336, 11.646], [2.498, 0.951, 5.978], [7.126, 8.416, 8.075], [6.422, 2.822, 6.531], [9.533, 4.225, 5.769], [9.15, 5.27, 11.956], [5.349, 7.336, 9.837], [1.456, 5.884, 16.133], [4.498, 9.917, 10.256], [5.906, 7.376, 8.305], [1.912, 2.81, 20.262], [4.41, 2.843, 16.824], [0.249, 4.096, 20.647], [8.87, 6.841, 23.96], [5.623, 8.252, 20.052], [1.867, 8.095, 22.376], [0.068, 9.38, 20.724], [1.87, 0.121, 22.571], [3.619, 9.508, 22.86], [5.369, 8.096, 22.378], [6.917, 5.239, 18.889], [0.123, 5.692, 24.384], [3.619, 2.885, 24.331], [8.87, 5.369, 22.574], [0.12, 8.131, 24.333], [5.368, 2.845, 22.375], [7.116, 2.884, 24.33], [7.119, 8.134, 24.336], [3.621, 0.444, 24.384], [8.862, 9.025, 15.945], [3.522, 4.082, 20.754], [0.572, 0.207, 16.492], [3.62, 4.256, 22.86], [0.12, 9.506, 22.862], [5.046, 8.943, 18.341], [7.17, 9.351, 20.723], [0.12, 2.883, 24.329], [7.119, 0.444, 24.389], [1.87, 2.846, 22.375], [5.406, 1.444, 18.199], [6.21, 7.168, 15.686], [3.62, 5.694, 24.387], [10.118, 4.237, 17.343], [8.869, 8.096, 22.378], [5.372, 0.12, 22.57], [8.924, 4.143, 15.772], [1.86, 6.701, 19.552], [5.368, 5.37, 22.571], [9.312, 6.323, 15.39], [7.119, 9.506, 22.864], [2.014, 4.105, 18.695], [1.871, 6.841, 23.958], [8.81, 3.122, 20.172], [5.799, 2.004, 15.717], [7.932, 7.302, 16.718], [8.869, 0.12, 22.575], [5.245, 6.268, 19.929], [5.37, 1.591, 23.958], [7.585, 5.277, 17.004], [8.869, 1.592, 23.96], [5.369, 6.841, 23.96], [7.118, 5.695, 24.384], [7.452, 1.459, 20.566], [4.586, 8.143, 16.602], [7.546, 2.974, 18.505], [0.12, 0.444, 24.385], [1.871, 1.593, 23.958], [0.929, 6.625, 12.528], [7.027, 4.651, 14.479], [1.856, 8.57, 20.227], [7.118, 4.257, 22.86], [10.165, 1.611, 19.998], [0.121, 4.257, 22.859], [3.907, 6.533, 17.492], [7.191, 7.283, 18.592], [3.802, 9.629, 13.648], [8.874, -0.043, 20.174], [1.872, 5.371, 22.568], [0.223, 5.351, 18.767], [3.616, 8.135, 24.33], [8.869, 2.845, 22.376], [3.543, 5.5, 19.1], [8.362, -0.11, 18.296], [0.923, 8.298, 15.08], [6.97, 6.459, 11.893], [4.283, 4.273, 15.454], [5.47, 2.323, 20.15], [0.308, 6.983, 16.06], [8.79, 2.147, 16.087], [9.335, 7.879, 11.634], [2.436, 7.992, 13.329], [3.51, 1.579, 20.19], [3.716, 9.018, 20.723], [5.993, 1.366, 12.499], [2.117, 0.074, 17.168], [7.793, 0.531, 14.528], [7.233, 1.065, 16.994], [1.908, 9.945, 18.737], [4.989, 4.034, 18.426], [5.904, 10.255, 13.886], [3.002, 9.43, 16.308], [9.836, 10.383, 14.747], [10.3, 4.004, 14.353], [0.578, 9.413, 12.922], [6.898, 4.065, 20.726], [2.829, 1.656, 17.053], [5.533, 8.43, 12.134], [8.843, 5.162, 19.521], [5.871, 9.797, 15.901], [5.3, 5.527, 14.186]]}, "run_times": ["melt and quench of 2 cells with the learned potential PET-MAD, 64 runs (172 atoms): 1,989 to 6,439 s each on 4 vCPUs (AMD EPYC, Intel Xeon).", "r²SCAN relaxation, 128 runs (172 atoms): 423 to 2,079 s each on 16 vCPUs (AMD EPYC, Intel Xeon).", "HSE06 single point, 4 runs (172 atoms): 623 to 1,666 s each on 16 vCPUs (AMD EPYC, Intel Xeon)."]}